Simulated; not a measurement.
{"pair": "Tc–I", "atomic_numbers": [43, 53], "series": ["Short-range repulsion between Tc and another atom", "Short-range repulsion between I and another atom"], "about": "The energy of two neutral atoms as they're pushed together, over that of the separate atoms in the same method. It sets how an ion scatters and slows in plasma etching, sputtering and implantation. Each value is that of the lowest electronic state found with the nuclei at rest. A real collision can be too fast to stay in that state, and can eject electrons, and in a solid the neighbours change the last few eV.", "method": "All-electron calculations in PySCF, spin-unrestricted, with scalar relativity (spin-free X2C), Gaussian nuclei, density fitting and no spin–orbit coupling. The basis is Dyall's uncontracted all-electron triple-zeta one, to which we added even-tempered diffuse functions, and d and f functions in its gaps. It has no counterpoise correction. Of the functionals, r²SCAN is the main one, and only ωB97M-V has a term for dispersion.", "search": "At each distance r²SCAN searched the spins and the numbers of filled σ, π, δ and φ orbitals, in the like double-zeta basis, with real orbitals and the symmetry C2v. It moved one electron at a time, tried the neighbouring distances' configurations and orbitals, and tried opposite spins on the two atoms. The other methods ranked up to twelve of its configurations within 2 eV of its lowest, in that basis. Its own lowest few and each of theirs were then run in the triple-zeta basis, where each method gives its lowest. They all start from r²SCAN's orbitals, so they can miss a state that it puts higher or lacks, as where Hartree–Fock would part the two spins further, or slide into another of the same symmetry. No solution's stability was tested, so one may be a saddle point, and too high. For each free atom, up to eight within 2 eV were run in every method. A d-block atom was also run from every high-spin filling of its s and d orbitals, and of their hybrids. Under about 100 eV, Hartree–Fock then made a like search of its own for the pair, and gives the lower of its two results. MP2 and CCSD(T) weren't run on that search's states. Since r²SCAN doesn't keep Tc's d⁵s², every method, with MP2 and CCSD(T), was also run under about 15 eV from the free atoms' Hartree–Fock orbitals, with Tc in that state and any spins opposed, and gives its lowest result.", "correlated_methods": "CCSD(T) is unrestricted MP2 in the triple-zeta basis, plus the difference between CCSD(T) and MP2 in the double-zeta one, without its highest empty orbitals. For the pair it's the lowest over the configurations that are lowest in r²SCAN, ωB97M-V or MP2. A run with an amplitude over 0.6 has broken down, and isn't counted, for the pair or for an atom. CCSD(T) also needs the same Hartree–Fock determinant in both bases. So under 100 eV it isn't given where a jump in the difference between their MP2 correlation energies suggests otherwise, as at about 0.2% of points. MP2 and CCSD(T) correlate the outer 32 of the 96 electrons, and are given only at distances where a gap still lies between those and the rest. In MP2 tests of four heavy pairs that freeze shallow shells, that raised the repulsion by up to 4% at 20 to 110 eV, and by up to 16% at a few eV.", "formulas": "ZBL, Kr–C and Molière aren't calculations of this pair. They're the general screened Coulomb formulas that simulators of sputtering and implantation use, with the last two on Firsov's screening length, as in SDTrimSP's manual (Mutzke et al., report IPP 2019-02).", "numerical_checks": "A sample of 89 pairs was searched again, about twice as widely. Atoms with open d shells are the hardest to search, and there is one such atom in 39 of those pairs, and two in 14. Of the sample's 1845 distances, the second search was over 0.05 eV lower at 5 (at worst by 0.08 eV, for Mg–La at 2.2 Å, or 4% of its energy of 2.11 eV), and the first at 4 (at worst by 0.12 eV, for Br–Zr at 2 Å, or 7.1% of its energy of -1.67 eV). At 24 test geometries of 12 pairs, a much finer grid, exact integrals on the same density, and dropping fewer nearly dependent functions each moved r²SCAN's repulsion by at most 0.004 eV, and at most 0.7%.", "lab_check": "This sort of pair hasn't been checked against measurements, which we have only for pairs of noble gases. Pairs of noble gases missed our check against 26 curves of 14 pairs, which were fitted to the scattering of fast beams between 1954 and 1974, and mostly come from one review (Leonas, Sov. Phys. Usp. 15, 266 (1973)). At the middles of those curves, from 0.4 to 78 eV, r²SCAN's closest approach is off by a mean 5.4% (the mark was 5%, the signed mean is +3.7% and the worst 13%), CCSD(T)'s by 5.4% and the ZBL formula's by 9.7%. In its changes between pairs, of a mean 0.61 Å, r²SCAN is off by 21% (the mark was a third), with the right sign in 219 of the 222 over 0.1 Å.", "doubts": ["Some of these results are doubtful; see the notes after them."], "free_atoms_in_r²SCAN": {"Tc": {"spin": 5, "highest_filled_level_eV": -3.62}, "I": {"spin": 1, "highest_filled_level_eV": -7.0}}, "energies_eV": [{"distance_Å": 0.35, "r²SCAN": 8708.5, "LDA": 8682.5, "PBE0": 8702.6, "ωB97M-V": 8708.0, "Hartree–Fock": 8726.4, "MP2": 8718.6, "CCSD(T)": 8720.0, "ZBL": 8894.0, "Kr–C": 8279.6, "Molière": 9311.6}, {"distance_Å": 0.4, "r²SCAN": 5998.8, "LDA": 5977.3, "PBE0": 5994.7, "ωB97M-V": 5999.1, "Hartree–Fock": 6015.8, "MP2": 6007.9, "CCSD(T)": 6009.8, "ZBL": 6142.3, "Kr–C": 5684.0, "Molière": 6683.7}, {"distance_Å": 0.45, "r²SCAN": 4326.4, "LDA": 4308.4, "PBE0": 4323.5, "ωB97M-V": 4327.2, "Hartree–Fock": 4342.9, "MP2": 4335.0, "CCSD(T)": 4336.8, "ZBL": 4361.4, "Kr–C": 4006.1, "Molière": 4901.3}, {"distance_Å": 0.5, "r²SCAN": 3220.2, "LDA": 3205.2, "PBE0": 3218.4, "ωB97M-V": 3221.6, "Hartree–Fock": 3237.3, "MP2": 3228.4, "CCSD(T)": 3230.5, "ZBL": 3167.4, "Kr–C": 2885.7, "Molière": 3651.2}, {"distance_Å": 0.6, "r²SCAN": 1845.4, "LDA": 1832.7, "PBE0": 1843.7, "ωB97M-V": 1846.5, "Hartree–Fock": 1861.3, "MP2": 1850.0, "CCSD(T)": 1852.5, "ZBL": 1760.6, "Kr–C": 1577.4, "Molière": 2095.0}, {"distance_Å": 0.7, "r²SCAN": 1066.3, "LDA": 1056.1, "PBE0": 1064.9, "ωB97M-V": 1067.2, "Hartree–Fock": 1079.1, "MP2": 1068.2, "CCSD(T)": 1070.6, "ZBL": 1031.5, "Kr–C": 909.3, "Molière": 1239.8}, {"distance_Å": 0.8, "r²SCAN": 642.9, "LDA": 635.2, "PBE0": 642.4, "ωB97M-V": 644.0, "Hartree–Fock": 654.8, "MP2": 643.6, "CCSD(T)": 646.4, "ZBL": 628.4, "Kr–C": 544.7, "Molière": 749.7}, {"distance_Å": 0.9, "r²SCAN": 408.4, "LDA": 402.2, "PBE0": 408.2, "ωB97M-V": 409.5, "Hartree–Fock": 418.7, "MP2": 408.9, "CCSD(T)": 411.4, "ZBL": 394.9, "Kr–C": 335.6, "Molière": 460.6}, {"distance_Å": 1.0, "r²SCAN": 267.1, "LDA": 261.9, "PBE0": 266.8, "ωB97M-V": 267.9, "Hartree–Fock": 276.0, "MP2": 267.4, "CCSD(T)": 269.4, "ZBL": 254.6, "Kr–C": 211.2, "Molière": 286.6}, {"distance_Å": 1.1, "r²SCAN": 176.7, "LDA": 172.0, "PBE0": 176.4, "ωB97M-V": 177.2, "Hartree–Fock": 184.5, "MP2": 176.5, "CCSD(T)": 178.5, "ZBL": 167.9, "Kr–C": 134.9, "Molière": 180.1}, {"distance_Å": 1.2, "r²SCAN": 116.7, "LDA": 112.7, "PBE0": 116.6, "ωB97M-V": 117.4, "Hartree–Fock": 124.6, "MP2": 116.1, "CCSD(T)": 118.2, "ZBL": 113.0, "Kr–C": 87.28, "Molière": 114.2}, {"distance_Å": 1.3, "r²SCAN": 77.79, "LDA": 74.05, "PBE0": 77.65, "ωB97M-V": 78.44, "Hartree–Fock": 84.48, "MP2": 76.59, "CCSD(T)": 78.77, "ZBL": 77.39, "Kr–C": 56.98, "Molière": 72.86}, {"distance_Å": 1.4, "r²SCAN": 51.25, "LDA": 47.65, "PBE0": 51.02, "ωB97M-V": 51.62, "Hartree–Fock": 57.37, "MP2": 49.75, "CCSD(T)": 51.67, "ZBL": 53.91, "Kr–C": 37.48, "Molière": 46.77}, {"distance_Å": 1.5, "r²SCAN": 33.33, "LDA": 30.16, "PBE0": 33.18, "ωB97M-V": 33.65, "Hartree–Fock": 38.46, "MP2": 31.98, "CCSD(T)": 33.64, "ZBL": 38.13, "Kr–C": 24.8, "Molière": 30.18}, {"distance_Å": 1.6, "r²SCAN": 21.18, "LDA": 18.63, "PBE0": 20.93, "ωB97M-V": 21.38, "Hartree–Fock": 25.43, "MP2": 20.52, "CCSD(T)": 21.58, "ZBL": 27.34, "Kr–C": 16.5, "Molière": 19.56}, {"distance_Å": 1.8, "r²SCAN": 7.121, "LDA": 5.168, "PBE0": 6.943, "ωB97M-V": 7.277, "Hartree–Fock": 10.68, "MP2": 6.709, "CCSD(T)": 7.468, "ZBL": 14.56, "Kr–C": 7.39, "Molière": 8.312}, {"distance_Å": 2.0, "r²SCAN": 0.872, "LDA": -0.718, "PBE0": 0.741, "ωB97M-V": 0.976, "Hartree–Fock": 3.824, "MP2": 0.655, "CCSD(T)": 1.206, "ZBL": 8.069, "Kr–C": 3.354, "Molière": 3.576}, {"distance_Å": 2.2, "r²SCAN": -1.737, "LDA": -3.043, "PBE0": -1.856, "ωB97M-V": -1.704, "Hartree–Fock": 0.223, "MP2": -1.838, "CCSD(T)": -1.427, "ZBL": 4.608, "Kr–C": 1.538, "Molière": 1.554}, {"distance_Å": 2.4, "r²SCAN": -2.645, "LDA": -3.72, "PBE0": -2.764, "ωB97M-V": -2.671, "Hartree–Fock": -1.59, "MP2": -2.437, "CCSD(T)": -2.212, "ZBL": 2.692, "Kr–C": 0.711, "Molière": 0.681}], "closest_approach": {"about": "The turning point of a head-on collision with that energy in the centre-of-mass frame, by interpolating each method's energies.", "values": [{"energy_eV": 1, "distance_Å": {"r²SCAN": 1.993, "LDA": 1.921, "PBE0": 1.987, "ωB97M-V": 1.999, "Hartree–Fock": 2.144, "MP2": 1.982, "CCSD(T)": 2.011, "ZBL": 2.785, "Kr–C": 2.311, "Molière": 2.307}, "formulas'_errors_in_%_of_r²SCAN's_distance": {"ZBL": 39.7, "Kr–C": 16.0, "Molière": 15.7}, "of_the_methods_but_Hartree–Fock": {"spread_in_%_of_r²SCAN's_distance": 4.5, "against_ZBL": "all stop the atoms closer together"}}, {"energy_eV": 3, "distance_Å": {"r²SCAN": 1.911, "LDA": 1.856, "PBE0": 1.906, "ωB97M-V": 1.916, "Hartree–Fock": 2.036, "MP2": 1.901, "CCSD(T)": 1.923, "ZBL": 2.359, "Kr–C": 2.028, "Molière": 2.042}, "formulas'_errors_in_%_of_r²SCAN's_distance": {"ZBL": 23.4, "Kr–C": 6.1, "Molière": 6.9}, "of_the_methods_but_Hartree–Fock": {"spread_in_%_of_r²SCAN's_distance": 3.5, "against_ZBL": "all stop the atoms closer together"}}, {"energy_eV": 10, "distance_Å": {"r²SCAN": 1.744, "LDA": 1.708, "PBE0": 1.74, "ωB97M-V": 1.747, "Hartree–Fock": 1.814, "MP2": 1.736, "CCSD(T)": 1.75, "ZBL": 1.926, "Kr–C": 1.724, "Molière": 1.757}, "formulas'_errors_in_%_of_r²SCAN's_distance": {"ZBL": 10.5, "Kr–C": -1.1, "Molière": 0.7}, "of_the_methods_but_Hartree–Fock": {"spread_in_%_of_r²SCAN's_distance": 2.4, "against_ZBL": "all stop the atoms closer together"}}, {"energy_eV": 30, "distance_Å": {"r²SCAN": 1.524, "LDA": 1.501, "PBE0": 1.523, "ωB97M-V": 1.526, "Hartree–Fock": 1.56, "MP2": 1.515, "CCSD(T)": 1.526, "ZBL": 1.572, "Kr–C": 1.454, "Molière": 1.501}, "formulas'_errors_in_%_of_r²SCAN's_distance": {"ZBL": 3.1, "Kr–C": -4.6, "Molière": -1.5}, "of_the_methods_but_Hartree–Fock": {"spread_in_%_of_r²SCAN's_distance": 1.7, "against_ZBL": "all stop the atoms closer together"}}, {"energy_eV": 100, "distance_Å": {"r²SCAN": 1.238, "LDA": 1.228, "PBE0": 1.238, "ωB97M-V": 1.24, "Hartree–Fock": 1.256, "MP2": 1.236, "CCSD(T)": 1.241, "ZBL": 1.232, "Kr–C": 1.169, "Molière": 1.229}, "formulas'_errors_in_%_of_r²SCAN's_distance": {"ZBL": -0.5, "Kr–C": -5.6, "Molière": -0.7}, "of_the_methods_but_Hartree–Fock": {"spread_in_%_of_r²SCAN's_distance": 1.0, "against_ZBL": "they disagree on the sign"}}, {"energy_eV": 300, "distance_Å": {"r²SCAN": 0.972, "LDA": 0.968, "PBE0": 0.972, "ωB97M-V": 0.973, "Hartree–Fock": 0.98, "MP2": 0.973, "CCSD(T)": 0.974, "ZBL": 0.962, "Kr–C": 0.924, "Molière": 0.99}, "formulas'_errors_in_%_of_r²SCAN's_distance": {"ZBL": -1.1, "Kr–C": -5.0, "Molière": 1.9}, "of_the_methods_but_Hartree–Fock": {"spread_in_%_of_r²SCAN's_distance": 0.6, "against_ZBL": "all stop the atoms farther apart"}}, {"energy_eV": 1000, "distance_Å": {"r²SCAN": 0.712, "LDA": 0.71, "PBE0": 0.712, "ωB97M-V": 0.712, "Hartree–Fock": 0.715, "MP2": 0.713, "CCSD(T)": 0.713, "ZBL": 0.706, "Kr–C": 0.682, "Molière": 0.742}, "formulas'_errors_in_%_of_r²SCAN's_distance": {"ZBL": -0.9, "Kr–C": -4.2, "Molière": 4.2}, "of_the_methods_but_Hartree–Fock": {"spread_in_%_of_r²SCAN's_distance": 0.4, "against_ZBL": "all stop the atoms farther apart"}}, {"energy_eV": 3000, "distance_Å": {"r²SCAN": 0.512, "LDA": 0.511, "PBE0": 0.512, "ωB97M-V": 0.512, "Hartree–Fock": 0.513, "MP2": 0.513, "CCSD(T)": 0.513, "ZBL": 0.509, "Kr–C": 0.4939, "Molière": 0.535}, "formulas'_errors_in_%_of_r²SCAN's_distance": {"ZBL": -0.7, "Kr–C": -3.6, "Molière": 4.4}, "of_the_methods_but_Hartree–Fock": {"spread_in_%_of_r²SCAN's_distance": 0.3, "against_ZBL": "all stop the atoms farther apart"}}]}, "momentum_transfer_cross_section": {"about": "The classical scattering integral of 1 − cos θ over the impact area, at that energy in the centre-of-mass frame, by our own quadrature. A calculated curve counts only where it's positive, so the pair's attraction is left out. The nuclear stopping is the energy that the moving atom loses to one at rest, integrated over the impact area, and so is that area times half its loss in a head-on collision. It's for the elements' mean masses, and leaves out electronic stopping.", "values": [{"energy_eV": 100, "area_Å²": {"r²SCAN": 5.55, "LDA": 5.45, "PBE0": 5.55, "ωB97M-V": 5.57, "Hartree–Fock": 5.73, "MP2": 5.51, "CCSD(T)": 5.57, "ZBL": 5.51, "Kr–C": 4.9, "Molière": 5.35}, "formulas'_errors_in_%_of_r²SCAN's_area": {"ZBL": -0.8, "Kr–C": -11.8, "Molière": -3.7}, "nuclear_stopping": {"Tc on I": {"energy_in_the_laboratory_eV": 177, "eV_Å²": {"r²SCAN": 484.0, "ZBL": 480.0}}, "I on Tc": {"energy_in_the_laboratory_eV": 230, "eV_Å²": {"r²SCAN": 627.0, "ZBL": 622.0}}}}, {"energy_eV": 300, "area_Å²": {"r²SCAN": 3.54, "LDA": 3.51, "PBE0": 3.54, "ωB97M-V": 3.55, "Hartree–Fock": 3.61, "MP2": 3.54, "CCSD(T)": 3.56, "ZBL": 3.43, "Kr–C": 3.15, "Molière": 3.56}, "formulas'_errors_in_%_of_r²SCAN's_area": {"ZBL": -3.2, "Kr–C": -11.1, "Molière": 0.6}, "nuclear_stopping": {"Tc on I": {"energy_in_the_laboratory_eV": 531, "eV_Å²": {"r²SCAN": 925.0, "ZBL": 896.0}}, "I on Tc": {"energy_in_the_laboratory_eV": 689, "eV_Å²": {"r²SCAN": 1200.0, "ZBL": 1160.0}}}}, {"energy_eV": 1000, "area_Å²": {"r²SCAN": 1.95, "LDA": 1.94, "PBE0": 1.95, "ωB97M-V": 1.95, "Hartree–Fock": 1.96, "MP2": 1.95, "CCSD(T)": 1.95, "ZBL": 1.91, "Kr–C": 1.78, "Molière": 2.09}, "formulas'_errors_in_%_of_r²SCAN's_area": {"ZBL": -2.0, "Kr–C": -8.6, "Molière": 7.3}, "nuclear_stopping": {"Tc on I": {"energy_in_the_laboratory_eV": 1772, "eV_Å²": {"r²SCAN": 1700.0, "ZBL": 1660.0}}, "I on Tc": {"energy_in_the_laboratory_eV": 2296, "eV_Å²": {"r²SCAN": 2200.0, "ZBL": 2150.0}}}}, {"energy_eV": 3000, "area_Å²": {"r²SCAN": 1.06, "LDA": 1.05, "PBE0": 1.06, "ωB97M-V": 1.06, "Hartree–Fock": 1.06, "MP2": 1.06, "CCSD(T)": 1.06, "ZBL": 1.03, "Kr–C": 0.969, "Molière": 1.15}, "formulas'_errors_in_%_of_r²SCAN's_area": {"ZBL": -2.4, "Kr–C": -8.3, "Molière": 8.7}, "nuclear_stopping": {"Tc on I": {"energy_in_the_laboratory_eV": 5315, "eV_Å²": {"r²SCAN": 2760.0, "ZBL": 2690.0}}, "I on Tc": {"energy_in_the_laboratory_eV": 6889, "eV_Å²": {"r²SCAN": 3580.0, "ZBL": 3490.0}}}}]}, "electronic_states": {"about": "In r²SCAN. The screening is the energy as a share of the bare nuclei's repulsion. The spin is the excess of electrons with one spin over those with the other, or 2S. Where S² is well over S(S + 1), the determinant mixes several spin states, and its spin needn't be the true ground state's. Other methods' spins are given where their lowest configuration's differs. A dipole is positive if the second atom's end is. The next configuration's energy is over the lowest's, and is given only where one that was run lies within 1 eV. It has to differ in its numbers of σ, π, δ or φ electrons, or of doubly filled orbitals.", "values": [{"distance_Å": 0.35, "screening": 0.0929, "electrons": "36 σ, 40 π, 16 δ, 4 φ", "spin": 0, "S²": 0.0, "highest_filled_level_eV": -5.17, "dipole_D": -3.94, "starts_tried": 12}, {"distance_Å": 0.4, "screening": 0.0731, "electrons": "36 σ, 38 π, 18 δ, 4 φ", "spin": 4, "S²": 6.01, "highest_filled_level_eV": -3.54, "dipole_D": -3.32, "starts_tried": 20}, {"distance_Å": 0.45, "screening": 0.0593, "electrons": "36 σ, 38 π, 18 δ, 4 φ", "spin": 4, "S²": 6.01, "highest_filled_level_eV": -4.8, "dipole_D": -3.73, "next_configuration_eV": 0.78, "starts_tried": 23}, {"distance_Å": 0.5, "screening": 0.0491, "electrons": "36 σ, 38 π, 19 δ, 3 φ", "spin": 4, "S²": 6.01, "highest_filled_level_eV": -3.66, "dipole_D": -4.06, "next_configuration_eV": 0.58, "starts_tried": 32}, {"distance_Å": 0.6, "screening": 0.0337, "electrons": "37 σ, 40 π, 19 δ", "spin": 2, "S²": 2.01, "highest_filled_level_eV": -3.82, "dipole_D": 0.45, "next_configuration_eV": 0.89, "starts_tried": 29}, {"distance_Å": 0.7, "screening": 0.0227, "electrons": "38 σ, 41 π, 17 δ", "spin": 2, "S²": 2.02, "highest_filled_level_eV": -2.74, "dipole_D": 0.09, "next_configuration_eV": 0.17, "starts_tried": 22}, {"distance_Å": 0.8, "screening": 0.0157, "electrons": "38 σ, 42 π, 16 δ", "spin": 2, "S²": 2.01, "highest_filled_level_eV": -4.29, "dipole_D": 2.8, "starts_tried": 17}, {"distance_Å": 0.9, "screening": 0.0112, "electrons": "37 σ, 43 π, 16 δ", "spin": 2, "S²": 2.01, "highest_filled_level_eV": -3.78, "dipole_D": 2.59, "next_configuration_eV": 0.5, "starts_tried": 12}, {"distance_Å": 1.0, "screening": 0.00814, "electrons": "37 σ, 43 π, 16 δ", "spin": 2, "S²": 2.01, "highest_filled_level_eV": -4.31, "dipole_D": 2.31, "spin_in_other_methods": {"LDA": 0}, "next_configuration_eV": 0.34, "starts_tried": 11}, {"distance_Å": 1.1, "screening": 0.00592, "electrons": "37 σ, 43 π, 16 δ", "spin": 2, "S²": 2.01, "highest_filled_level_eV": -4.19, "dipole_D": 1.47, "next_configuration_eV": 0.1, "starts_tried": 17}, {"distance_Å": 1.2, "screening": 0.00427, "electrons": "38 σ, 42 π, 16 δ", "spin": 2, "S²": 2.03, "highest_filled_level_eV": -4.72, "dipole_D": 1.26, "next_configuration_eV": 0.84, "starts_tried": 20}, {"distance_Å": 1.3, "screening": 0.00308, "electrons": "39 σ, 41 π, 16 δ", "spin": 2, "S²": 2.01, "highest_filled_level_eV": -4.33, "dipole_D": 1.23, "spin_in_other_methods": {"Hartree–Fock": 4}, "next_configuration_eV": 0.17, "starts_tried": 22}, {"distance_Å": 1.4, "screening": 0.00219, "electrons": "40 σ, 40 π, 16 δ", "spin": 0, "S²": 0.0, "highest_filled_level_eV": -4.67, "dipole_D": 0.46, "spin_in_other_methods": {"Hartree–Fock": 4}, "next_configuration_eV": 0.43, "starts_tried": 22}, {"distance_Å": 1.5, "screening": 0.00152, "electrons": "40 σ, 41 π, 15 δ", "spin": 2, "S²": 2.01, "highest_filled_level_eV": -4.45, "dipole_D": -0.32, "spin_in_other_methods": {"LDA": 0, "ωB97M-V": 0, "Hartree–Fock": 4, "MP2": 0, "CCSD(T)": 0}, "next_configuration_eV": 0.08, "starts_tried": 21}, {"distance_Å": 1.6, "screening": 0.00103, "electrons": "40 σ, 41 π, 15 δ", "spin": 2, "S²": 2.01, "highest_filled_level_eV": -4.42, "dipole_D": -0.55, "spin_in_other_methods": {"PBE0": 4, "ωB97M-V": 4, "Hartree–Fock": 4, "CCSD(T)": 4}, "next_configuration_eV": 0.01, "starts_tried": 21}, {"distance_Å": 1.8, "screening": 0.000391, "electrons": "40 σ, 42 π, 14 δ", "spin": 4, "S²": 6.03, "highest_filled_level_eV": -4.58, "dipole_D": -1.58, "next_configuration_eV": 0.42, "starts_tried": 17}, {"distance_Å": 2.0, "screening": 5.31e-05, "electrons": "40 σ, 42 π, 14 δ", "spin": 4, "S²": 6.04, "highest_filled_level_eV": -4.34, "dipole_D": -1.97, "next_configuration_eV": 0.38, "starts_tried": 17}, {"distance_Å": 2.2, "screening": -0.000116, "electrons": "40 σ, 42 π, 14 δ", "spin": 4, "S²": 6.03, "highest_filled_level_eV": -4.23, "dipole_D": -2.53, "spin_in_other_methods": {"Hartree–Fock": 6}, "next_configuration_eV": 0.29, "starts_tried": 21}, {"distance_Å": 2.4, "screening": -0.000193, "electrons": "40 σ, 42 π, 14 δ", "spin": 6, "S²": 12.01, "highest_filled_level_eV": -4.21, "dipole_D": -0.3, "spin_in_other_methods": {"LDA": 4, "PBE0": 4, "ωB97M-V": 4, "CCSD(T)": 4}, "next_configuration_eV": 0.01, "starts_tried": 21}]}, "convergence_with_the_basis": [{"distance_Å": 0.5, "r²SCAN_eV": {"double_zeta": 3250.7, "triple_zeta": 3220.2, "quadruple_zeta": 3203.4}, "triple_over_quadruple_in_%": 0.5}, {"distance_Å": 1.0, "r²SCAN_eV": {"double_zeta": 270.4, "triple_zeta": 267.1, "quadruple_zeta": 265.6}, "triple_over_quadruple_in_%": 0.5}, {"distance_Å": 1.5, "r²SCAN_eV": {"double_zeta": 33.91, "triple_zeta": 33.33, "quadruple_zeta": 33.18}, "triple_over_quadruple_in_%": 0.5}, {"distance_Å": 1.8, "r²SCAN_eV": {"double_zeta": 7.243, "triple_zeta": 7.121, "quadruple_zeta": 7.068}, "triple_over_quadruple_in_%": 0.7}], "against_VASP": {"about": "How close VASP's PAW files can come. These are other runs than those above: r²SCAN without spin and with Fermi smearing of 0.3 eV, for the pair and its atoms, so that both codes treat spin and occupations alike. The values are free energies. VASP had its PBE-made files, a cubic box of 11 Å and the stated cutoff. Its error is against PySCF with all electrons, and includes those of its frozen cores, its overlapping spheres, its cutoff and its box, and that of PySCF's basis. The box's reached 3.5% in tests with Cs, at 3 eV. VASP's error is given as a percentage only where the all-electron repulsion is over 3 eV. A null is a run that didn't converge or finish, as VASP's may not where its spheres overlap far.", "values": [{"distance_Å": 1.0, "all_electrons_eV": 264.6, "VASP_eV": {"Tc and I at 400 eV": 78.45, "Tc_pv and I at 400 eV": 128.4, "Tc_sv_GW and I_sv_GW at 900 eV": 284.5}, "error_in_%": {"Tc and I at 400 eV": -70.3, "Tc_pv and I at 400 eV": -51.5, "Tc_sv_GW and I_sv_GW at 900 eV": 7.5}}, {"distance_Å": 1.1, "all_electrons_eV": 174.1, "VASP_eV": {"Tc and I at 400 eV": 60.23, "Tc_pv and I at 400 eV": 94.31, "Tc_sv_GW and I_sv_GW at 900 eV": 179.4}, "error_in_%": {"Tc and I at 400 eV": -65.4, "Tc_pv and I at 400 eV": -45.8, "Tc_sv_GW and I_sv_GW at 900 eV": 3.0}}, {"distance_Å": 1.2, "all_electrons_eV": 114.4, "VASP_eV": {"Tc and I at 400 eV": 47.48, "Tc_pv and I at 400 eV": 70.62, "Tc_sv_GW and I_sv_GW at 900 eV": 116.2}, "error_in_%": {"Tc and I at 400 eV": -58.5, "Tc_pv and I at 400 eV": -38.3, "Tc_sv_GW and I_sv_GW at 900 eV": 1.6}}, {"distance_Å": 1.3, "all_electrons_eV": 75.23, "VASP_eV": {"Tc and I at 400 eV": 38.29, "Tc_pv and I at 400 eV": 53.24, "Tc_sv_GW and I_sv_GW at 900 eV": 76.39}, "error_in_%": {"Tc and I at 400 eV": -49.1, "Tc_pv and I at 400 eV": -29.2, "Tc_sv_GW and I_sv_GW at 900 eV": 1.5}}, {"distance_Å": 1.4, "all_electrons_eV": 48.71, "VASP_eV": {"Tc and I at 400 eV": 30.9, "Tc_pv and I at 400 eV": 39.56, "Tc_sv_GW and I_sv_GW at 900 eV": 49.37}, "error_in_%": {"Tc and I at 400 eV": -36.6, "Tc_pv and I at 400 eV": -18.8, "Tc_sv_GW and I_sv_GW at 900 eV": 1.4}}, {"distance_Å": 1.5, "all_electrons_eV": 30.72, "VASP_eV": {"Tc and I at 400 eV": 23.22, "Tc_pv and I at 400 eV": 27.52, "Tc_sv_GW and I_sv_GW at 900 eV": 30.96}, "error_in_%": {"Tc and I at 400 eV": -24.4, "Tc_pv and I at 400 eV": -10.4, "Tc_sv_GW and I_sv_GW at 900 eV": 0.8}}, {"distance_Å": 1.6, "all_electrons_eV": 18.73, "VASP_eV": {"Tc and I at 400 eV": 15.7, "Tc_pv and I at 400 eV": 17.64, "Tc_sv_GW and I_sv_GW at 900 eV": 18.75}, "error_in_%": {"Tc and I at 400 eV": -16.2, "Tc_pv and I at 400 eV": -5.8, "Tc_sv_GW and I_sv_GW at 900 eV": 0.1}}, {"distance_Å": 1.8, "all_electrons_eV": 5.431, "VASP_eV": {"Tc and I at 400 eV": 4.84, "Tc_pv and I at 400 eV": 5.167, "Tc_sv_GW and I_sv_GW at 900 eV": 5.375}, "error_in_%": {"Tc and I at 400 eV": -10.9, "Tc_pv and I at 400 eV": -4.9, "Tc_sv_GW and I_sv_GW at 900 eV": -1.0}}, {"distance_Å": 2.0, "all_electrons_eV": -0.372, "VASP_eV": {"Tc and I at 400 eV": -0.545, "Tc_pv and I at 400 eV": -0.532, "Tc_sv_GW and I_sv_GW at 900 eV": -0.409}}, {"distance_Å": 2.2, "all_electrons_eV": -2.714, "VASP_eV": {"Tc and I at 400 eV": -2.77, "Tc_pv and I at 400 eV": -2.792, "Tc_sv_GW and I_sv_GW at 900 eV": -2.728}}, {"distance_Å": 2.4, "all_electrons_eV": -3.45, "VASP_eV": {"Tc and I at 400 eV": -3.461, "Tc_pv and I at 400 eV": -3.475, "Tc_sv_GW and I_sv_GW at 900 eV": -3.447}}]}, "notes_on_the_results": {"doubts": ["r²SCAN's lowest free Tc atom has a hybrid of s and dz², where Hartree–Fock's and CCSD(T)'s is d⁵s². So their curves end in unlike atoms, and r²SCAN's last few eV are less sure, as are the formulas' errors against them.", "At 2.4 Å a coupled-cluster amplitude is over 0.25, so one determinant describes the pair poorly, and MP2 and CCSD(T) are less sure there."]}, "run_times": ["a free atom's levels in PySCF, in r²SCAN and then Hartree–Fock, to choose its frozen core, 2 runs (1 atoms): 6 to 10 s each on 16 vCPUs (AMD EPYC).", "all-electron runs of a free atom in PySCF: a search of its configurations in r²SCAN, and then LDA, PBE0, ωB97M-V, Hartree–Fock, MP2 and CCSD(T), 2 runs (1 atoms): 57 to 128 s each on 16 vCPUs (AMD EPYC).", "all-electron runs of the pair at each distance in PySCF: a search of its configurations in r²SCAN, and then LDA, PBE0, ωB97M-V, Hartree–Fock, MP2 and CCSD(T) (2 atoms): 7,119 s on 32 vCPUs (AMD EPYC).", "a search of the pair's configurations, in all-electron Hartree–Fock in PySCF (2 atoms): 2,492 s on 16 vCPUs (Intel Xeon).", "all-electron runs of a free atom in PySCF, from each high-spin filling of its s and d orbitals: r²SCAN, LDA, PBE0, ωB97M-V, Hartree–Fock, MP2 and CCSD(T) (1 atoms): 650 s on 16 vCPUs (Intel Xeon).", "all-electron runs of the pair in PySCF, in each method, from its free atoms' Hartree–Fock orbitals (2 atoms): 1,265 s on 16 vCPUs (Intel Xeon).", "all-electron r²SCAN single points without spin in PySCF, of the pair and its atoms (2 atoms): 194 s on 16 vCPUs (AMD EPYC)."]}